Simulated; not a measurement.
{"material": "amorphous In₅₁Zn₂₂Sn₁₈Hf₉ oxide", "nominal_atomic_percent": {"Hf": 3.56, "In": 20.2, "O": 60.4, "Sn": 7.13, "Zn": 8.71}, "how_its_cells_were_made": "The learned potential PET-MAD-S 1.6 cooled 6 melts of about 99 atoms (starting temperature 3000 to 3800 K) at 66 to 220 K/ps, with its pressure corrected to DFT's, to 45% of their starting temperature, and then to 300 K in a few ps. VASP, in r²SCAN+rVV10 without spin, then relaxed each glass's atoms and volume at 0 K. Springs kept the hot anions from pairing. So fast a quench leaves more disorder than a real glass has, and the composition may really crystallise or unmix.", "cell": "Number 1 of 6. One cell's values scatter about the glass's.", "atoms_in_the_cell": {"Hf": 4, "In": 20, "O": 61, "Sn": 7, "Zn": 9}, "structure": {"method": "A learned potential's quench, last relaxed in r²SCAN+rVV10 by our DFT code.", "cubic_cell_side_angstrom": 10.992, "positions_angstrom": {"Hf": [[3.54, 3.6, 3.21], [5.25, 0.4, 3.05], [1.4, 1.06, 8.4], [7.37, 7.54, 6.03]], "In": [[9.38, 10.49, 7.67], [1.99, 4.29, 6.22], [8.94, 1.08, 2.52], [0.33, 4.03, 9.31], [2.91, 9.09, 1.58], [2.91, 6.08, 0.55], [5.2, 8.02, 3.66], [5.22, 5.1, 5.68], [1.08, 9.07, 9.82], [4.77, 2.57, 8.45], [1.56, 1.29, 2.3], [6.19, 10.6, 6.83], [10.77, 6.54, 0.51], [7.23, 2.2, 5.26], [0.17, 7.22, 7.47], [9.35, 4.9, 6.2], [7.87, 2.72, 8.47], [10.02, 1.27, 10.63], [3.55, 8.41, 7.09], [10.01, 7.21, 3.91]], "O": [[3.64, 7.9, 5.09], [10.68, 1.73, 1.56], [6.32, 6.4, 4.46], [7.11, 6.76, 9.74], [8.1, 0.26, 6.17], [4.7, 6.19, 10.36], [1.6, 3.36, 2.81], [0.15, 3.92, 5.22], [0.86, 2.1, 10.01], [3.35, 7.18, 2.44], [4.4, 4.49, 7.55], [7.23, 5.42, 6.94], [9.85, 7.85, 1.85], [1.34, 10.4, 1.48], [5.05, 0.59, 5.17], [8.24, 8.31, 4.06], [6.22, 3.88, 9.49], [3.8, 1.67, 2.58], [4.18, 8.98, 10.91], [2.35, 10.21, 6.39], [7.9, 8.85, 7.53], [10.3, 7.74, 9.66], [10.69, 9.14, 6.72], [9.38, 2.57, 3.89], [1.45, 3.12, 7.78], [1.25, 5.3, 10.63], [6.24, 9.1, 5.31], [6.36, 7.8, 1.83], [9.39, 6.98, 6.01], [10.48, 5.32, 7.93], [1.57, 7.82, 0.48], [3.95, 4.45, 1.44], [2.33, 10.72, 9.59], [0.68, 5.98, 3.17], [8.06, 1.84, 0.67], [7.21, 0.74, 3.69], [10.1, 10.57, 3.9], [0.86, 8.48, 4.07], [10.77, 10.72, 9.25], [1.68, 0.64, 4.3], [3.33, 1.33, 7.66], [8.92, 10.35, 1.26], [7.17, 9.32, 10.32], [5.33, 7.06, 7.13], [9.05, 5.24, 3.99], [3.41, 5.2, 4.47], [8.29, 0.73, 9.18], [10.06, 4.69, 1.34], [3.2, 2.85, 5.21], [8.76, 2.95, 6.57], [1.98, 7.89, 8.35], [0.08, 0.79, 6.7], [6.0, 10.84, 1.38], [5.95, 3.62, 4.29], [6.31, 1.94, 7.21], [5.4, 1.08, 9.87], [4.85, 9.73, 8.03], [4.16, 9.78, 3.1], [1.5, 6.31, 6.04], [9.34, 3.33, 9.79], [7.09, 4.66, 1.45]], "Sn": [[2.19, 6.89, 4.2], [5.84, 7.91, 10.91], [0.62, 10.15, 5.25], [3.18, 0.92, 5.67], [7.05, 0.29, 10.8], [5.86, 5.7, 8.54], [10.66, 4.13, 3.18]], "Zn": [[8.44, 8.13, 9.3], [5.58, 4.52, 0.4], [8.22, 10.14, 4.59], [4.21, 10.54, 9.66], [8.05, 8.71, 1.96], [7.21, 5.05, 3.27], [8.51, 3.84, 0.53], [10.66, 9.65, 2.1], [10.37, 2.14, 5.58]]}}, "density": {"method": "The volume that VASP's r²SCAN+rVV10 gave after the learned potential's quench.", "known_error": "It was 4% from the measured density (root mean square) in 45 oxide glasses and dense films.", "g_per_cm3": 6.76}, "thermal_conductivity": {"method": "Calculated by the harmonic theory of Allen and Feldman, in r²SCAN+rVV10 without spin, by our plane-wave PAW DFT code. That relaxed the cell's atoms again at its volume, to 0.003 eV/Å, and found its force constants by perturbation theory, at 500 eV and Γ. They were interpolated to 4×4×4 wavevectors, with the long-ranged forces of the Born charges. A mode's diffusivity sums its couplings to the others by the heat flux, and we gave that sum's delta function a Gaussian's standard deviation of 0.97 meV, which is four spacings of the lower half of the modes. The modes have Bose–Einstein statistics, and the structure is frozen at every temperature. Anharmonicity, the long free paths of sound waves, any electrons' heat and a film's interfaces are left out.", "known_error": "It usually reads low, and it failed its check on films. For about 55 bulk oxide glasses at room temperature, it gave a median 0.8 of the measured value, and 0.65 to 1.1 for eight in ten. About a quarter of those were measured as diffusivities, which we multiplied by our own heat capacities. For 19 oxide and nitride films the median was 0.8 too, but that range was 0.5 to 1.6, and it predicted the changes between one laboratory's films no better than assuming none. In–Zn and In–Ga–Zn oxides read 0.45 to 0.75, and no oxide of Hf or Zr could be checked. Other temperatures are nearly unchecked, and the cold values can be much lower still, as Si₃N₄'s was at 100 K.", "cautions": ["Some of these results are doubtful; see the notes after them."], "at_300_k_w_per_m_k": 0.752, "along_x_y_and_z_at_300_k_w_per_m_k": [0.746, 0.828, 0.682], "by_temperature_w_per_m_k": {"100 K": 0.43, "150 K": 0.558, "200 K": 0.647, "250 K": 0.709, "300 K": 0.752, "400 K": 0.805, "500 K": 0.833, "600 K": 0.85}, "notes_on_the_results": {"cautions": ["In this cell, the Bragg reflections are near or over our limit for a glass, so there may be some crystalline order."]}}, "dielectric_response": {"method": "Perturbation theory in r²SCAN+rVV10 by our DFT code, on a shifted 2×2×2 mesh, with the ions' part from the harmonic modes at Γ. One soft mode can dominate that part in a cell.", "known_error": "These weren't themselves checked against measurements. In 356 oxide cells both constants were a median 2% above those of a method in VASP, whose static constant erred by about 25% against measured oxides. That one was 1.6 to 1.8 times too high for five of nine films with much La or Zr, and only 0.4 to 0.6 of the four highest measured constants, those of Nb₂O₅, SrTa₂O₆, LaLuO₃ and a bismuth borate.", "electronic_dielectric_constant": 4.28, "static_dielectric_constant": 15.1, "mean_born_charges_e": {"Hf": 4.77, "In": 3.26, "O": -2.15, "Sn": 4.0, "Zn": 2.13}}, "notes_on_the_results": {"remarks": ["1 of the 6 melts showed Bragg peaks at first, and ended amorphous only when cooled again, faster."]}, "run_times": ["r²SCAN+rVV10 relaxation, perturbation theory with a field and Allen–Feldman sums in our DFT code (101 atoms): 745 s on 16 vCPUs (AMD EPYC)."]}